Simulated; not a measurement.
{"material": "amorphous As₄₃Ge₂₇Te₃₀", "nominal_atomic_percent": {"As": 43.0, "Ge": 27.0, "Te": 30.0}, "how_its_cells_were_made": "A learned potential (a NEP) cooled 6 melts of about 99 atoms (starting temperature 1200 K) at 0.7 K/ps, under 0.3 GPa, and another, PET-MAD, annealed them. VASP, in r²SCAN+rVV10 without spin, then relaxed each glass's atoms and volume at 0 K. The melts were cooled under a load, which was chosen to bring six trial glasses near their measured densities. So fast a quench leaves more disorder than a real glass has, and the composition may really crystallise or unmix.", "cells": 6, "density": {"method": "The volume that VASP's r²SCAN+rVV10 gave after the learned potential's quench.", "known_error": "It was about 4% under the measured density in 32 chalcogenide glasses and films.", "g_per_cm3": 5.19}, "thermal_conductivity": {"method": "Calculated by the harmonic theory of Allen and Feldman, in r²SCAN+rVV10 without spin, by our plane-wave PAW DFT code. That relaxed each cell's atoms again at its volume, to 0.003 eV/Å, and found its force constants by perturbation theory, at 300 eV and Γ. They were interpolated to 4×4×4 wavevectors, with the long-ranged forces of the Born charges. Those forces are left out in cells 1 and 5, where the filled and empty levels at that k-point, which may be a defect's, lie within 0.5 eV, and the levels there are smeared by 0.05 eV. A mode's diffusivity sums its couplings to the others by the heat flux, and we gave that sum's delta function a Gaussian's standard deviation of 0.39 to 0.42 meV, which is four spacings of the lower half of the modes. The modes have Bose–Einstein statistics, and the structure is frozen at every temperature. Anharmonicity, the long free paths of sound waves, any electrons' heat and a film's interfaces are left out.", "known_error": "It usually reads low, and it failed its check on changes. For about 35 chalcogenide glasses and films at room temperature, it gave a median of about 0.75 of the measured value, and 0.6 to 1.15 for eight in ten. Most bulk selenides read about 0.7, as did Ge₂Sb₂Te₅, the best-measured film, while one laboratory's films and two Te-rich glasses mostly read high. It followed the changes among bulk Ge–Ga–Se glasses, but among like tellurides it did worse than assuming none. Other temperatures are unchecked, and many such glasses soften or crystallise below 600 K.", "numerical_tests": "In tests on about ten chalcogenide cells, another k-point moved the value at 300 K by up to 4%, and the recommended 500 eV by about 1% at most. Leaving out the Born charges' forces lowered it by 2 to 6%. VASP's force constants, with our own sum, gave 7% more in one cell. Twice the atoms moved GeSe₂'s by −1 ± 3%.", "at_300_k_w_per_m_k": 0.157, "its_standard_error_over_the_cells": 0.005, "by_cell_at_300_k_w_per_m_k": {"1": 0.169, "2": 0.145, "3": 0.16, "4": 0.154, "5": 0.172, "6": 0.141}, "thermal_diffusivity_at_300_k_mm2_per_s": 0.114, "by_temperature_w_per_m_k": {"100 K": 0.143, "150 K": 0.151, "200 K": 0.154, "250 K": 0.156, "300 K": 0.157, "400 K": 0.158, "500 K": 0.158, "600 K": 0.159}}, "minimum_thermal_conductivity": {"method": "Cahill and Pohl's formula, for comparison, with the speeds of sound from Voigt's averages of VASP's r²SCAN+rVV10 elastic constants. For those a learned potential proposed how the ions follow a strain.", "known_error": "It reads high. For about 35 chalcogenides, the value at 300 K was a median 1.3 times the measured one, and 1.1 to 2.1 for eight in ten. Such cells' Young's moduli average about 14% under the measured ones, so the speeds are probably a little low.", "longitudinal_and_transverse_speeds_km_per_s": [2.63, 1.46], "at_300_k_w_per_m_k": 0.32, "at_high_temperature_w_per_m_k": 0.33}, "thermodynamics": {"method": "Our harmonic sums over the same r²SCAN+rVV10 modes of our DFT code, at constant volume.", "known_error": "They weren't checked against measurements. They leave out anharmonicity, expansion, the glass transition and the configurational entropy.", "heat_capacity_j_per_g_k": {"100 K": 0.198, "150 K": 0.234, "200 K": 0.251, "250 K": 0.259, "300 K": 0.264, "400 K": 0.27, "500 K": 0.272, "600 K": 0.274}, "vibrational_entropy_at_300_k_j_per_k_and_mole_of_atoms": 41.3, "zero_point_energy_mev_per_atom": 25.3}, "vibrations": {"method": "Our sums over the same harmonic r²SCAN+rVV10 modes and Allen–Feldman diffusivities of our DFT code, with the cells pooled. A participation ratio is 1 where all atoms share a mode's energy equally.", "known_error": "They weren't checked against measurements. In four cells of various glasses, VASP's wavenumbers agreed within about 5 cm⁻¹ (root mean square). So small a cell describes the lowest band poorly, and overstates a localised mode's participation ratio.", "columns": ["per cent of the modes", "their mean diffusivity in mm²/s", "per cent of the conductivity at 300 K", "their mean participation ratio at Γ", "per cent of the infrared intensity at Γ, by the Born charges of cells 2, 3, 4 and 6"], "by_wavenumber_per_cm": {"0 to 20": [1.6, 0.604, 9.0, 0.31, 0.2], "20 to 40": [7.6, 0.328, 22.6, 0.39, 2.4], "40 to 60": [11.4, 0.226, 23.5, 0.4, 4.2], "60 to 80": [11.8, 0.167, 18.0, 0.46, 5.7], "80 to 100": [9.9, 0.123, 11.0, 0.44, 6.0], "100 to 120": [6.4, 0.078, 4.5, 0.36, 5.8], "120 to 140": [5.6, 0.045, 2.2, 0.24, 6.7], "140 to 160": [4.7, 0.026, 1.1, 0.16, 11.7], "160 to 180": [5.1, 0.024, 1.1, 0.13, 12.5], "180 to 200": [6.3, 0.022, 1.2, 0.13, 11.5], "200 to 220": [9.6, 0.029, 2.3, 0.19, 13.3], "220 to 240": [9.8, 0.027, 2.2, 0.18, 9.7], "240 to 260": [7.1, 0.019, 1.1, 0.13, 7.1], "260 to 280": [2.7, 0.007, 0.1, 0.06, 2.7], "280 to 300": [0.3, 0.001, 0.0, 0.03, 0.4]}}, "dielectric_response": {"method": "Perturbation theory in r²SCAN+rVV10 by our DFT code, on one shifted k-point, with the ions' part from the harmonic modes at Γ. One soft mode can dominate that part in a cell, so these are medians over cells 2, 3, 4 and 6.", "known_error": "These weren't checked against measurements, and defect levels in a quenched cell's gap can inflate them. In 99 chalcogenide cells the electronic constant was a median 6% above that of a method in VASP, and the static one 9%. In cells 2, 3, 4 and 6, the program warned that the k-points may be too few for this response.", "electronic_dielectric_constant": 15.9, "static_dielectric_constant": 21.8, "mean_born_charges_e": {"As": -0.13, "Ge": 1.7, "Te": -1.33}}, "run_times": ["r²SCAN+rVV10 relaxation, perturbation theory and Allen–Feldman sums in our DFT code, 2 runs (97 to 101 atoms): 863 to 923 s each on 16 vCPUs (AMD EPYC).", "r²SCAN+rVV10 relaxation, perturbation theory with a field and Allen–Feldman sums in our DFT code, 4 runs (99 to 101 atoms): 950 to 1,029 s each on 16 vCPUs (AMD EPYC)."]}